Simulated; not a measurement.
{"formula": "CdZn4Te4S", "space_group": "Imm2", "property": "vacancy", "of": {"defect": "Zn vacancy", "site": ["Zn", "4d", 0, 0.2031, 0.0543], "charge": 0}, "method": {"name": "r²SCAN+rVV10 supercell, relaxed in a fixed cell", "program": "dft", "known_error": "In 25 pure metals the vacancy's energy was 0.3 eV from the measured one on average and up to 1.1 eV off, and five vacancies other than O's in compounds with a gap were 0.2 to 1.1 eV too low; no alloy or metallic compound was checked, and of magnetic compounds only two oxides, whose O vacancies were 0.3 and 0.9 eV too high."}, "notes": ["It is in a supercell of 60 atoms that repeats every 12.7 Å.", "In the compound the chemical potential of Zn is at most its element's, and wherever it is lower, the vacancy costs less by as much.", "This functional tends to spread holes that may really be localised, with a distortion and a deep level, and no starting structure was made to localise a single one.", "Only the neutral defect was calculated, though in a crystal with a gap a charged one may cost less.", "An element's sites are numbered in the order in which the structure lists them.", "The values leave out spin–orbit coupling.", "The remaining notes are on the crystal's structure and ground state.", "The gap in r²SCAN+rVV10 is typically 20 to 30% too narrow, by our tests.", "With spin–orbit coupling a gap in r²SCAN+rVV10 is usually too narrow, so it needn't be nearer the real one than the gap without."], "caution": "Some of these results are doubtful; see the notes after them.", "values": {"formation_energy_with_its_atom_put_in_its_element_eV": 2.59, "the_same_with_no_atom_moved_eV": 2.95, "element_as": "hcp Zn (space group P6_3/mmc)", "change_of_net_moment_muB": 0.0}, "structure": {"cell": {"a": 4.276, "b": 21.19, "c": 6.039}, "sites": [["Cd", "2a", 0, 0, 0], ["Zn", "4d", 0, 0.2031, 0.0543], ["Zn", "4d", 0, 0.4078, 0.0528], ["Te", "4d", 0, 0.1009, 0.3018], ["Te", "4d", 0, 0.3045, 0.3023], ["S", "2b", 0, 0.5, 0.2638]], "relaxed_in": "r²SCAN+rVV10", "starting_structure": "a calculated one, made by putting other elements into a structure from the Materials Project or the Crystallography Open Database and relaxing it with the learned potential PET-OMat"}, "ground_state": {"method": "r²SCAN+rVV10", "program": "dft", "energy_above_hull_meV_per_atom": 28, "magnetic_order": "none"}, "notes_on_the_results": {"notes": ["Of the sites that DFT relaxed, the cheapest is Zn1.", "Relaxing moves the nearest atoms: 4 Te by 0.18 Å inwards on average.", "The crystal's gap in r²SCAN+rVV10 is 1.54 eV, and the vacancy leaves 2.0 holes in the valence band or near it. Electrons or holes crowd the band of so small a cell, and an estimate of that, 0.12 eV, has been taken off the energy. Even so, the vacancy's energy can lie 0.5 eV from a lone one's.", "A learned potential (PET-OMat) gave DFT its first guesses, and found no other low minimum by pushing the atoms around this vacancy. Eight further starting structures for DFT had a new bond between two of the vacancy's anions. Those gave no clearly lower form. Also relaxed: Zn2 from its first guess, 0.10 eV higher (its largest move is Te's 0.21 Å); Zn1 from a starting structure with bonded anions, 0.40 eV higher (its largest move is Te's 1.03 Å and its shortest new contact is Te–Te at 2.89 Å); Zn1 from a starting structure with bonded anions, 0.44 eV higher (its largest move is Te's 0.89 Å and its shortest new contact is Te–Te at 2.89 Å); Zn1 from a starting structure with bonded anions, 0.50 eV higher; Zn2 from a starting structure with bonded anions, 0.53 eV higher; Zn1 from a starting structure with bonded anions, 0.57 eV higher; Zn2 from a starting structure with bonded anions, 0.58 eV higher; Zn2 from a starting structure with bonded anions, 0.99 eV higher; Zn2 from a starting structure with bonded anions, 1.26 eV higher. A hybrid might put the form with bonded anions lowest, since a functional without exact exchange favours holes that are spread out. HSE with 34.5% exact exchange and spin–orbit coupling puts the Te–Te pair of CdTe's Cd vacancy 0.52 eV under the tetrahedral form (Kavanagh et al., arXiv:2103.00984)."]}, "run_times": {"this_property": ["The learned potential PET-OMat, relaxations of a supercell with a vacancy (59 atoms, 2 defect positions): 47 s on 16 vCPUs (AMD EPYC).", "r²SCAN+rVV10 relaxation in a fixed cell, 11 runs (8 k-points): from 54 s (60 atoms, 4 steps) to 3.1 min (59 atoms, 11 steps) on 16 vCPUs (Intel Xeon), summing to 22 min.", "r²SCAN+rVV10 single point, 24 runs (59 atoms): from 27 s (8 k-points) to 3.2 min (8 k-points, spin-polarised) on 16 vCPUs, summing to 32 min.", "r²SCAN+rVV10 single point, 2 runs (10 atoms): 22 s (48 k-points) and 45 s (72 k-points) on 4 vCPUs (Intel Xeon).", "Together these used 15 vCPU-hours.", "Its runs, timed or not, include those on the perfect crystal, but not any shared ones behind its element's energy."]}}